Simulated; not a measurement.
{"formula": "C6H4MoN6O8Zn2", "space_group": "I-42m", "property": "dielectric response", "method": {"name": "r²SCAN perturbation theory for the field, and r²SCAN+rVV10 finite displacements for the vibrations, at 0 K", "program": "dft", "known_error": "In our tests against measurements, in r²SCAN, electronic permittivities under 5, in transition metals' compounds, were typically 10% off (4 crystals), and static ones under 20 were 4% off (85, mostly measured at room temperature), but no tested crystal was molecular or hydrogen-bonded."}, "notes": ["Harmonic stretches of bonds to H lie several per cent above the real ones.", "Any group that turns in the real crystal, and would add to the static permittivity, is held here in one orientation.", "The indices and the reflectance, at normal incidence, hold well below the gap and above the vibrations, and the polarisability is by Clausius and Mossotti's relation. A single permittivity is a mean over directions, and the single index and the reflectance follow from the mean electronic permittivity. The principal indices are listed lowest first, and the birefringence is their spread.", "Tensors have x along a and y in the plane of a and b, and a Born tensor is that of the atom at its site's listed position, with a row for each direction of the field. An element's sites are numbered in the structure's order.", "The listed frequencies are harmonic, at Γ and transverse, with each degenerate set given once. Stability away from Γ wasn't calculated.", "The static permittivity is for a cell that keeps its shape, so it leaves out any part from a piezoelectric strain.", "The remaining notes are on the crystal's structure and ground state.", "The gap in r²SCAN+rVV10 is typically 20 to 30% too narrow, by our tests."], "caution": "Some of these results are doubtful; see the notes after them.", "structure": {"cell": {"a": 13.577, "c": 9.349}, "sites": [["Zn", "8f", 0.3052, 0, 0], ["Mo", "4d", 0, 0.5, 0.25], ["C", "8i", 0.1655, 0.1655, 0.0029], ["C", "16j", 0.1621, 0.2345, 0.7986], ["O", "16j", 0.0424, 0.4017, 0.1433], ["O", "16j", 0.0744, 0.1881, 0.2034], ["N", "8i", 0.141, 0.141, 0.1456], ["N", "16j", 0.1188, 0.2357, 0.9294], ["H", "16j", 0.1392, 0.2842, 0.7149]], "relaxed_in": "r²SCAN+rVV10", "starting_structure": "a measured one from the Crystallography Open Database"}, "values": {"static_permittivity": 3.86, "electronic_permittivity": 2.41, "ionic_permittivity": 1.46, "refractive_index": 1.55, "principal_refractive_indices": [1.525, 1.525, 1.602], "birefringence": 0.077, "reflectance_below_the_gap": 0.047, "electronic_polarisability_Å3_per_formula_unit": 32.8, "static_permittivity_tensor": [[4.05, 0, 0], [0, 4.05, 0], [0, 0, 3.49]], "electronic_permittivity_tensor": [[2.33, 0, 0], [0, 2.33, 0], [0, 0, 2.57]], "born_charges_e": [{"site": "Zn", "mean": 2.28, "tensor": [[2.78, 0, 0], [0, 2.05, -0.01], [0, 0.45, 2.0]]}, {"site": "Mo", "mean": 3.77, "tensor": [[3.67, 0.15, 0], [-0.15, 3.67, 0], [0, 0, 3.98]]}, {"site": "C1", "mean": -0.07, "tensor": [[0.44, -0.47, 0.31], [-0.47, 0.44, 0.31], [0.29, 0.29, -1.08]]}, {"site": "C2", "mean": -0.05, "tensor": [[-0.02, 0.05, -0.16], [-0.26, 0.13, 0.19], [0.57, -0.44, -0.25]]}, {"site": "O1", "mean": -1.59, "tensor": [[-0.8, 0.5, 0.29], [0.44, -2.23, -1.23], [0.18, -1.37, -1.73]]}, {"site": "O2", "mean": -0.96, "tensor": [[-1.14, 0.56, 0.37], [0.56, -0.78, -0.15], [0.55, -0.33, -0.96]]}, {"site": "N1", "mean": 1.76, "tensor": [[1.41, -0.97, -0.48], [-0.97, 1.41, -0.48], [-0.53, -0.53, 2.45]]}, {"site": "N2", "mean": -0.49, "tensor": [[-0.88, 0.49, 0.08], [0.53, -0.77, -0.21], [0.05, -0.26, 0.17]]}, {"site": "H", "mean": 0.16, "tensor": [[0.17, -0.01, 0.01], [0.01, 0.22, -0.02], [-0.04, -0.02, 0.1]]}], "infrared_active_frequencies_cm-1": [38, 50, 58, 68, 74, 75, 85, 90, 114, 133, 149, 170, 185, 189, 205, 215, 215, 221, 235, 291, 292, 325, 368, 369, 397, 486, 487, 590, 652, 664, 665, 758, 759, 822, 822, 840, 841, 855, 859, 898, 913, 972, 1049, 1049, 1133, 1134, 1217, 1219, 1221, 1334, 1337, 1387, 1388, 1402, 1497, 1498, 1507, 1543, 3228, 3243, 3244], "permittivity_that_each_adds": [0.04, 0.01, 0.01, 0.0, 0.0, 0.04, 0.04, 0.52, 0.1, 0.0, 0.1, 0.0, 0.11, 0.01, 0.0, 0.0, 0.07, 0.01, 0.01, 0.04, 0.01, 0.01, 0.02, 0.02, 0.0, 0.0, 0.0, 0.01, 0.0, 0.01, 0.0, 0.0, 0.0, 0.0, 0.0, 0.0, 0.01, 0.01, 0.06, 0.01, 0.1, 0.0, 0.0, 0.0, 0.0, 0.01, 0.01, 0.0, 0.0, 0.0, 0.0, 0.02, 0.0, 0.0, 0.0, 0.0, 0.02, 0.0, 0.0, 0.0, 0.0], "other_optical_frequencies_cm-1": [32, 40, 73, 87, 90, 100, 103, 112, 121, 124, 141, 181, 197, 206, 216, 225, 254, 263, 299, 317, 319, 324, 331, 351, 381, 486, 587, 594, 653, 654, 667, 758, 824, 838, 896, 898, 916, 958, 965, 971, 974, 1049, 1132, 1213, 1220, 1222, 1332, 1382, 1403, 1403, 1490, 1497, 1509, 1537, 1547, 3228, 3228, 3244], "highest_polar_longitudinal_frequency_cm-1": 3244}, "ground_state": {"method": "r²SCAN+rVV10", "program": "dft", "energy_above_hull_meV_per_atom": 407, "magnetic_order": "none"}, "notes_on_the_results": {"notes": ["Of the 1.46 that the ions add to the mean permittivity, 0.52 comes from the vibration at 90 cm⁻¹ (kinetic energy 65% O and 11% N). The polar vibrations' mean frequency, weighted by what each adds and taken over inverse squares, is 121 cm⁻¹. That leaves out those under 75 cm⁻¹, which together add only 0.07.", "The lowest optical vibration's kinetic energy is 42% O, 37% C and 15% N, and the highest one's 90% H.", "The lowest vibration at Γ, at 32 cm⁻¹, is too near zero to tell whether the crystal would distort.", "The remaining notes are on the crystal's structure and ground state.", "The crystal's relaxation moved far from the starting structure.", "Its volume ends 7% smaller and its cell's c ends 7% shorter than in the measured structure from which it began."]}, "run_times": {"this_property": ["r²SCAN+rVV10 finite-difference Γ-point phonons with their ground state (54 atoms, 3×3×3 k-mesh): 22 min on 16 vCPUs (Intel Xeon).", "r²SCAN DFPT permittivity and Born charges with their ground state (54 atoms, 3×3×3 k-mesh, further k-points of its own for the field's response): 48 s on 16 vCPUs (Intel Xeon).", "Together these used 6.0 vCPU-hours."]}}